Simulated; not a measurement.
{"formula": "C16H14Br2S2", "space_group": "P1", "property": "Bader charges", "method": {"name": "r²SCAN+rVV10, with Bader's analysis of the density", "program": "our DFT code", "known_error": "In our tests on over 100 crystals, our DFT code's and VASP's mean charges of an element differed by 0.01 e in the median, and by about 0.3 e at most, in perchlorates, where our DFT code's match a calculation with all the electrons."}, "notes": ["Sites are numbered by element in the order of the structure's list, and are given only where an element's atoms differ by 0.05 e or more.", "A Bader charge is not an oxidation state: in a salt it's usually smaller, and in an alloy it also counts how the atoms share the space.", "Our own script averages the atoms' charges, and gives any maximum of the density on a bond between two like atoms of a non-metal or metalloid to those atoms.", "The remaining notes are on the crystal's structure and ground state.", "In a crystal of molecules, the gap in r²SCAN+rVV10 was typically 35 to 45% narrower than by G₀W₀ in our tests."], "structure": {"cell": {"a": 6.755, "b": 9.823, "c": 12.039, "alpha": 91.77, "beta": 104.2, "gamma": 103.34}, "sites": [["C", "1a", 0, 0, 0], ["C", "1a", 0.0042, 0.7864, 0.6223], ["C", "1a", 0.01, 0.9874, 0.4995], ["C", "1a", 0.0166, 0.1105, 0.9302], ["C", "1a", 0.0959, 0.0283, 0.1177], ["C", "1a", 0.1116, 0.2476, 0.978], ["C", "1a", 0.1901, 0.1654, 0.1654], ["C", "1a", 0.1915, 0.2775, 0.0966], ["C", "1a", 0.2657, 0.4495, 0.5685], ["C", "1a", 0.2695, 0.6484, 0.4421], ["C", "1a", 0.2751, 0.4262, 0.1523], ["C", "1a", 0.3268, 0.6019, 0.5508], ["C", "1a", 0.35, 0.786, 0.4225], ["C", "1a", 0.4559, 0.6987, 0.6414], ["C", "1a", 0.472, 0.9297, 0.9222], ["C", "1a", 0.4917, 0.8803, 0.5114], ["C", "1a", 0.5371, 0.8362, 0.6216], ["C", "1a", 0.5533, 0.079, 0.9765], ["C", "1a", 0.5578, 0.1953, 0.9126], ["C", "1a", 0.5968, 0.0244, 0.4863], ["C", "1a", 0.6327, 0.1075, 0.095], ["C", "1a", 0.6536, 0.3311, 0.9616], ["C", "1a", 0.6705, 0.4085, 0.5772], ["C", "1a", 0.726, 0.2435, 0.1445], ["C", "1a", 0.7329, 0.5981, 0.445], ["C", "1a", 0.7489, 0.3581, 0.0793], ["C", "1a", 0.7794, 0.5526, 0.5545], ["C", "1a", 0.8152, 0.7351, 0.4257], ["C", "1a", 0.8698, 0.8565, 0.9499], ["C", "1a", 0.8771, 0.5024, 0.1277], ["C", "1a", 0.9253, 0.6484, 0.6409], ["C", "1a", 0.9448, 0.8344, 0.5143], ["H", "1a", 0.0876, 0.943, 0.1729], ["H", "1a", 0.1086, 0.8601, 0.6929], ["H", "1a", 0.0986, 0.4024, 0.5299], ["H", "1a", 0.1147, 0.3329, 0.9228], ["H", "1a", 0.175, 0.0315, 0.5443], ["H", "1a", 0.1679, 0.5742, 0.3711], ["H", "1a", 0.2573, 0.1869, 0.2577], ["H", "1a", 0.2888, 0.4278, 0.2447], ["H", "1a", 0.2994, 0.4323, 0.6597], ["H", "1a", 0.3101, 0.8182, 0.336], ["H", "1a", 0.3121, 0.8855, 0.93], ["H", "1a", 0.4328, 0.4723, 0.1419], ["H", "1a", 0.4633, 0.9258, 0.8305], ["H", "1a", 0.4982, 0.665, 0.7274], ["H", "1a", 0.5204, 0.1035, 0.5106], ["H", "1a", 0.584, 0.0275, 0.3942], ["H", "1a", 0.6292, 0.0207, 0.1484], ["H", "1a", 0.6474, 0.9093, 0.6907], ["H", "1a", 0.6218, 0.5261, 0.3757], ["H", "1a", 0.6636, 0.4176, 0.9077], ["H", "1a", 0.6795, 0.4043, 0.6687], ["H", "1a", 0.7486, 0.3295, 0.5544], ["H", "1a", 0.797, 0.5816, 0.0905], ["H", "1a", 0.8411, 0.8453, 0.8563], ["H", "1a", 0.9017, 0.5165, 0.2207], ["H", "1a", 0.9471, 0.7745, 0.9836], ["H", "1a", 0.9488, 0.0902, 0.8377], ["H", "1a", 0.9891, 1.007, 0.4092], ["S", "1a", 0.1309, 0.5542, 0.092], ["S", "1a", 0.3965, 0.3427, 0.4976], ["S", "1a", 0.616, 0.8039, 0.9862], ["S", "1a", 0.8715, 0.0934, 0.5651], ["Br", "1a", 0.0176, 0.5927, 0.7917], ["Br", "1a", 0.4363, 0.1727, 0.7508], ["Br", "1a", 0.736, 0.7838, 0.2719], ["Br", "1a", 0.8318, 0.2657, 0.3079]], "relaxed_in": "r²SCAN+rVV10", "starting_structure": "a measured one from the Crystallography Open Database"}, "values": {"mean_charges_e": {"C": -0.04, "H": 0.06, "S": -0.02, "Br": -0.1}, "charges_of_unlike_sites_e": {"C1": -0.02, "C2": 0.03, "C3": -0.08, "C4": -0.04, "C5": -0.04, "C6": -0.03, "C7": -0.04, "C8": -0.01, "C9": -0.08, "C10": -0.03, "C11": -0.09, "C12": 0.0, "C13": -0.03, "C14": -0.04, "C15": -0.09, "C16": -0.02, "C17": -0.04, "C18": 0.05, "C19": -0.1, "C20": -0.1, "C21": 0.04, "C22": 0.03, "C23": -0.1, "C24": -0.11, "C25": 0.03, "C26": 0.04, "C27": 0.03, "C28": -0.11, "C29": -0.08, "C30": -0.08, "C31": -0.11, "C32": 0.05, "H1": 0.04, "H2": 0.07, "H3": 0.06, "H4": 0.06, "H5": 0.06, "H6": 0.04, "H7": 0.05, "H8": 0.06, "H9": 0.06, "H10": 0.04, "H11": 0.08, "H12": 0.06, "H13": 0.07, "H14": 0.05, "H15": 0.06, "H16": 0.06, "H17": 0.09, "H18": 0.04, "H19": 0.08, "H20": 0.07, "H21": 0.07, "H22": 0.07, "H23": 0.06, "H24": 0.05, "H25": 0.06, "H26": 0.05, "H27": 0.05, "H28": 0.07}, "mean_basin_volumes_Å3": {"C": 9.6, "H": 6.5, "S": 26.4, "Br": 34.6}}, "ground_state": {"method": "r²SCAN+rVV10", "program": "our DFT code", "energy_above_hull_meV_per_atom": 154, "magnetic_order": "none"}, "notes_on_the_results": {"notes": ["The basins leave out 2% of the cell, where the density is under 0.001 electrons per bohr³."]}, "run_times": {"this_property": ["Our DFT code, r²SCAN+rVV10 single point with Bader charges (68 atoms, 60 k-points): 57 s on 16 vCPUs (AMD EPYC)."]}}